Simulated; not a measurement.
{"formula": "Lu5Si3", "space_group": "P6_3/mcm", "property": "relaxed structure and ground state", "method": {"name": "r²SCANh", "program": "dft", "in_general": "The crystal is relaxed with density functional theory in a plane-wave PAW code, using r²SCANh, a hybrid of r²SCAN with a tenth of exact exchange, with spin. DFT starts from a learned potential's guess (PET-MAD or PET-OMat) where that lies near the starting structure, and from the starting structure too where the guess goes far. A few collinear magnetic orders are tried wherever a moment survives, and the relaxation keeps the starting symmetry unless such an order lowers it. All this is at 0 K, for perfectly ordered crystals, without zero-point energy, spin–orbit coupling, a Hubbard U or long-range dispersion forces. Here r²SCAN relaxes each crystal first and searches its magnetic orders. r²SCANh then relaxes it again on a coarser k-mesh, and its energy is corrected to the usual mesh by the change that r²SCAN shows between the two. That leaves an error of about 2 meV per atom in an insulator, and up to 20 in a metal. Where both functionals give a crystal no moments and a gap of over 0.15 eV, and r²SCAN shows that the coarser mesh displaces its structure, that is corrected in the same way."}, "notes": ["r²SCANh began from r²SCAN's result, and ran on a coarser k-mesh. Its energy is corrected to the usual mesh by the change that r²SCAN shows between the two, which in a metal leaves it uncertain by 5 to 20 meV per atom."], "values": {"volume_Å3_per_atom": 22.36, "density_g_per_cm3": 8.9, "formation_energy_eV_per_atom": -0.772, "band_gap_eV": 0.0, "magnetic_order": "none"}, "structure": {"cell": {"a": 8.201, "c": 6.142}, "sites": [["Lu", "4d", "1/3", "2/3", 0], ["Lu", "6g", 0.2419, 0, 0.25], ["Si", "6g", 0.6064, 0, 0.25]], "relaxed_in": "r²SCANh", "starting_structure": "a measured one from the Crystallography Open Database", "before_relaxation": {"space_group": "P6_3/mcm", "cell": {"a": 8.2, "c": 6.142}, "sites": [["Lu", "4d", "1/3", "2/3", 0], ["Lu", "6g", 0.2412, 0, 0.25], ["Si", "6g", 0.6045, 0, 0.25]]}}, "measured": ["Measured at an unlisted temperature: a = 8.200 Å and c = 6.142 Å (Zeitschrift für Naturforschung B 59, 969, 2004; COD 7222809). The relaxed volume is the same. In the measured cell, the relaxed fractional coordinates put every atom within 0.02 Å of its measured place."], "notes_on_the_results": {"notes": ["Relaxed Lu₅Si₃: space group P6_3/mcm, 16 atoms in the primitive cell, 22.36 Å³ per atom, 8.90 g/cm³", "Neighbours: Lu1 has 6 Si at 2.95 Å and 8 Lu (2 at 3.07 and 6 at 3.53 Å). Lu2 has 5 Si (2 at 2.82, 1 at 2.99 and 2 at 3.31 Å) and 10 Lu (2 at 3.44, 4 at 3.53 and 4 at 3.66 Å). Si has 9 Lu at 2.82 to 3.31 Å. The shortest Si–Si distance is 3.53 Å.", "Formation energy: −0.772 eV per atom, from hcp Lu (space group P6_3/mmc, ferromagnetic in the lowest state that our search found in r²SCANh, unlike the real metal) and Si (space group Fd-3m).", "Magnetism: no moments. No lower state with moments came from a search in r²SCAN.", "r²SCAN had relaxed the crystal to 22.24 Å³ per atom.", "Band gap (r²SCANh): none, so it is a metal."]}, "run_times": {"this_calculation": ["The learned potential PET-MAD, first guess at the structure, which DFT may not use (16 atoms): 11 s on 4 vCPUs (AMD EPYC).", "r²SCAN single point, 10 runs (16 atoms): from 12 s (36 k-points) to 56 s (150 k-points, spin-polarised, light settings) on 4 vCPUs (Intel Xeon), summing to 6.1 min.", "r²SCAN single point, 4 runs (spin-polarised, light settings): from 19 s (16 atoms, 150 k-points) to 65 s (32 atoms, 108 k-points) on 16 vCPUs, summing to 2.4 min.", "r²SCAN relaxation (16 atoms, 150 k-points, 5 steps): 10 s on 16 vCPUs (AMD EPYC).", "r²SCANh relaxation (16 atoms, 36 k-points, 4 steps): 4.3 min on 16 vCPUs (AMD EPYC).", "Together these used 2.2 vCPU-hours."]}}